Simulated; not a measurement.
{"formula": "La2Pd2O5", "space_group": "P4_2/m", "property": "point defect", "of": {"defect": "F on O's site", "site": ["O", "2e", 0, 0, 0.25]}, "method": {"name": "r²SCAN supercell at one k-point, searched from several starting structures in PBEsol, corrected for its size, and set against HSE06's band edges", "program": "VASP 6.6.1, with our DFT code for the band edges and the permittivity, and pydefect 0.10.1 for the correction", "known_error": "Twenty donors' levels were 0.15 eV from measured ones on average, but the seven deeper than 0.1 eV were 0.4 off and the worst 1.4; formation energies were 0.5 eV off for Schottky and Frenkel pairs, nearly all in halides, and a like calculation of neutral oxygen vacancies was 0.8 eV off."}, "notes": ["Charges from +1 to −1 were calculated, in a supercell of 72 atoms whose images lie 11.0 Å apart. There, at one mean-value k-point, away from Γ, VASP relaxed eleven defect structures with PBEsol, and then, with r²SCAN, the best at each charge that the defect held. A relaxation stops, often at its first step in the second functional, once it is predicted to gain under 4 meV more in the first or 8 meV in the second, and that gain is counted. One that runs out of steps may have up to 50 meV left. The size correction (after Kumagai and Oba) uses a static permittivity of 17.4 to 18.0 by axis. Of two sites it is on the one that is lowest at a charge of +1, by 1.03 eV in PBEsol. Its other charges were started only there, and on another site its levels may differ.", "Only the nearest neighbours are listed, so longer bonds may be left out. In such a compound of Pd, HSE06's gap may be too wide as well as too narrow, and the levels' depths err with it. The edges' error also passes into the formation energies of charged states, and of those with a shallow or localised carrier.", "The remaining notes are on the crystal's structure and ground state.", "In our tests on compounds of Rh, Ir, Pd, Pt or Au with oxygen or a halogen, the gap in r²SCAN was typically 30 to 50% narrower than HSE06's, which may itself be too wide."], "caution": "Some of these results are doubtful; see the notes after them.", "structure": {"cell": {"a": 6.711, "c": 5.625}, "sites": [["La", "4j", 0.1078, 0.2632, 0], ["Pd", "4j", 0.4052, 0.6898, 0], ["O", "2e", 0, 0, 0.25], ["O", "8k", 0.2018, 0.5944, 0.2423]], "relaxed_in": "r²SCAN", "starting_structure": "a measured one from the Crystallography Open Database"}, "values": {"host_band_gap_eV": 2.87, "stable_charges": [1, 0], "further_charges_may_be_stable": true, "transition_levels": [{"charges": "+1/0", "above_valence_band_eV": null, "below_conduction_band_eV": null}], "formation_energy_with_fermi_level_at_valence_band_top_eV": {"+1": -0.87, "0": null}, "formation_energy_with_fermi_level_in_mid_gap_eV": 0.57, "growth_for_these_energies": {"favours_the_defect": "most", "chemical_potentials_from_elements_at_0_K_eV": {"F": -3.43, "O": -1.17}, "in_equilibrium_with": ["elemental Pd", "solid PdO from the Materials Project", "solid LaOF from the Materials Project"]}, "unpaired_electrons": {"+1": 0, "0": 1}}, "ground_state": {"method": "r²SCAN", "program": "our DFT code", "energy_above_hull_meV_per_atom": 0, "magnetic_order": "none"}, "notes_on_the_results": {"notes": ["Aligned by the mean electrostatic potential, HSE06's valence-band top lies 0.78 eV below r²SCAN's, and its conduction-band bottom 0.64 eV above r²SCAN's, whose gap is 1.45 eV with the supercell's settings. Unless it is said below, a deep level stays put while those edges move, so its depth changes by that edge's shift.", "It isn't known whether the defect can turn negative.", "At a charge of +1, it has 4 La at 2.48 Å and 6 O at 2.76 to 3.01 Å, where O had 4 La at 2.37 Å and 6 O at 2.81 to 3.04 Å. At a charge of 0 the defect has the localised electron. 48% of its orbital is on one Pd, with 30% in all on four O nearby. The Pd's 4 bonds to O, of 2.03 to 2.06 Å, lengthen by 0.11 Å.", "The following capture's numbers are only for information, and aren't settled, since the energy of one of its two charges isn't. At a charge of 0 the defect can capture a hole from the valence-band top, which frees 2.62 eV. The atoms then move, by 2.0 amu^½ Å in mass-weighted distance, and give 0.61 eV to phonons, so the emission peaks at 2.00 eV. Of that relaxation, 0.19 eV is the correction for the cell's size, mostly for the ions' polarisation beyond it. The motion and its forces are only those within the cell. By the forces that set off that motion, the phonons' mean energy is 46 meV, and so the Huang–Rhys factor is 13. That makes the band 0.39 eV wide at half its height in the cold, and 0.47 eV at 300 K. The two states' parabolas cross 1.6 eV up, which is the classical barrier to capture without light. Any error in HSE06's gap passes into these energies.", "At a charge of −1 the extra electrons spread widely from each of the search's usual starting structures that settled in PBEsol, whose conduction band lies too low. So four distorted starting structures were relaxed again at a k-point where that band lies 0.09 eV higher. None gave a settled structure with those electrons localised in the gap. A DX centre isn't ruled out.", "At a charge of 0 the electron is loosely trapped. In our tests such ones came out up to 1.1 eV deeper than in HSE06, so that charge's energy and levels aren't settled.", "These numbers aren't settled, and are only for information. With the Fermi level at the valence-band top, the formation energy came out at 1.75 eV at a charge of 0. A localised carrier's energy is from an orbital of the distorted cell without it, and moves with its band edge from r²SCAN to HSE06. Counted from the valence-band top, the runs put the level (+1/0) at 2.62 eV.", "F₂ and O₂ are taken as no richer than at 1000 K and 1 bar, and all else is at 0 K. With the Fermi level less than 0.87 eV above the valence-band top its energy is below zero, so it would form until it had pushed the Fermi level back."]}, "run_times": {"this_property": ["Our DFT code, r²SCAN single point (18 atoms, 36 k-points): 9 s on 4 vCPUs (AMD EPYC).", "Our DFT code, HSE06 single point with band energies (18 atoms, 54 k-points, bands at 2 k-points): 1.9 min on 16 vCPUs (AMD EPYC).", "Our DFT code, r²SCAN single point with band energies (18 atoms, 90 k-points, bands at 4 k-points): 11 s on 4 vCPUs (AMD EPYC).", "Our DFT code, r²SCAN DFPT Γ-point phonons, permittivity and Born charges with their ground state (18 atoms, 54 k-points, further k-points of its own for the field's response): 55 s on 16 vCPUs (AMD EPYC).", "pydefect, finite-size charge corrections, 13 runs: 2 to 3 s each on 4 vCPUs, summing to 28 s.", "Its runs, timed or not, include those on the perfect crystal, and any on an element, but not those behind its hull of competing phases."]}}